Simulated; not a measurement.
{"material": "amorphous Ta₈₉Si₁₁ oxide", "family": "optical oxide films and glasses", "design": {"base": "Ta", "second": "Si", "second_percent": 11, "third": null, "third_percent": 0, "fourth": null, "fourth_percent": 0}, "nominal_atomic_percent": {"O": 70.97, "Si": 3.19, "Ta": 25.83}, "method": "One cell of this glass, which learned potentials quenched from the melt and DFT then relaxed. One cell's values scatter about the glass's. Springs kept the hot anions from pairing. So fast a quench leaves more disorder than a real glass has, and the composition may really crystallise or unmix. VASP then calculated the cells in r²SCAN+rVV10 at one k-point, without spin. A cell counts as relaxed if no force is over 0.15 eV/Å. A learned potential proposes how the ions follow a strain or a field, and directions in which it slides are pinned. That can leave one cell's modulus a fifth too high. The moduli are Voigt's averages, an upper bound. Neighbours are counted within 1.32 times the cation's usual distance to its three nearest anions, and their means are over the cations. The mean bond length averages each kind of bond's median. The formation energy is from the elements' crystals and molecules, whose runs had their own cutoff and k-meshes, with no correction. The electrons' responses are plain r²SCAN's. The spectrum is of independent electrons on a finer mesh, with the empty bands raised by HSE06's shift. Tauc's line is fitted where α is 30,000 to 200,000 per cm, and no gap is given where it ends well below the cells' lowest transitions. The index is at 633 nm, from ε∞ in a finite field, with that spectrum's dispersion.", "check_against_measurements": {"summary": "Against measurements on dense films and bulk glasses of oxides and oxynitrides, this method's mean error, and its root-mean-square error in a change, were: density 1% low and 5% (45 cases); Young's modulus 18% low and 21% (29 cases); index 1% high and 3% (34 cases); dielectric constant κ 3% low and 37% (76 cases); Tauc gap 13% low and 23% (31 cases, and 1 with no value). Over amorphous materials of all sorts, they were 1% high and 2% for 50 bond lengths, and 1% high and 13% for 53 coordination numbers. No formation energy or thermal conductivity was compared.", "properties": {"density": {"bar": "met", "least_change_taken_as_resolved": "12%"}, "Young's modulus": {"bar": "missed, with an error in a change of 21% (23% among films), against a bar of 11% and 64% for predicting no change", "least_change_taken_as_resolved": "26%"}, "refractive index": {"bar": "missed, with an error in a change of 4.1% among films, against a bar of 3.5% and 19% for predicting no change", "least_change_taken_as_resolved": "7%"}, "dielectric constant κ": {"bar": "missed, with an error in a change of 37% (45% among films), against a bar of 15% and 90% for predicting no change", "least_change_taken_as_resolved": "57%"}, "Tauc gap": {"bar": "missed, with an error in a change of 23%, against a bar of 9% and 39% for predicting no change", "least_change_taken_as_resolved": "26%"}, "mean bond length": {"bar": "missed, with an error in a change of 2.7% among films, against a bar of 2% and 22% for predicting no change", "least_change_taken_as_resolved": "4%"}, "mean coordination number": {"bar": "missed, with an error in a change of 13% (15% among films), against a bar of 10% and 69% for predicting no change", "least_change_taken_as_resolved": "17%"}}}, "atoms_in_the_cell": {"O": 73, "Si": 4, "Ta": 26}, "density_g_per_cm3": 6.98, "youngs_modulus_gpa": 95.38, "mean_coordination": 5.4, "mean_bond_length_angstrom": 1.912, "formation_energy_ev_per_atom": -3.021, "static_dielectric_constant": 17.733, "refractive_index": 2.057, "tauc_gap_ev": 4.778, "bulk_modulus_gpa": 79.459, "shear_modulus_gpa": 36.686, "electronic_dielectric_constant": 4.064, "hse06_gap_between_levels_at_gamma_ev": 4.822, "failures": [], "structure_from_the_learned_potential": {"cubic_cell_side_angstrom": 11.323, "positions_angstrom": {"O": [[4.992, 3.017, 10.789], [3.042, 9.924, 8.929], [10.663, 5.788, 10.959], [7.464, 7.913, 10.58], [0.647, 8.697, 8.89], [9.839, 5.277, 7.009], [9.3, 6.599, 9.078], [2.536, 4.006, 7.246], [5.534, 9.578, 2.171], [4.998, 0.058, 4.138], [10.547, 10.599, 8.387], [2.162, 5.116, 1.129], [5.712, 9.584, 10.316], [4.515, 5.701, 6.873], [7.792, 10.41, 9.19], [8.525, 6.336, 1.194], [3.975, 0.296, 6.696], [6.803, 6.27, 3.539], [6.012, 7.085, 1.338], [10.678, 7.571, 2.098], [5.481, 9.522, 7.459], [6.082, 4.023, 8.264], [5.702, 7.286, 9.075], [3.707, 8.443, 11.296], [4.516, 5.904, 10.91], [5.773, 2.087, 2.743], [0.124, 3.503, 10.005], [9.932, 0.162, 11.264], [7.512, 0.07, 3.214], [3.235, 9.495, 5.191], [11.046, 3.204, 7.614], [1.075, 9.134, 4.143], [7.785, 3.54, 6.309], [9.493, 9.992, 4.882], [7.003, 4.648, 0.029], [7.325, 6.138, 6.346], [8.305, 4.036, 2.713], [4.156, 7.46, 3.552], [5.271, 0.641, 9.06], [1.818, 0.443, 4.459], [1.242, 10.163, 10.895], [0.869, 5.452, 8.383], [3.043, 1.135, 10.291], [9.465, 7.251, 4.736], [3.215, 2.578, 1.125], [7.376, 11.223, 0.834], [1.27, 7.421, 0.025], [7.409, 1.779, 10.173], [10.039, 8.754, 10.998], [5.147, 4.483, 2.122], [5.98, 8.888, 4.868], [6.957, 11.308, 5.909], [1.551, 6.707, 3.036], [1.054, 10.222, 6.561], [3.47, 2.929, 3.739], [1.889, 1.443, 8.149], [5.572, 3.977, 4.781], [3.448, 0.304, 2.217], [9.427, 2.226, 1.241], [10.63, 8.209, 6.846], [2.709, 3.992, 9.942], [9.434, 1.398, 6.159], [9.536, 1.305, 3.521], [7.984, 8.564, 2.846], [10.052, 10.279, 2.304], [5.146, 0.613, 0.436], [10.296, 3.624, 4.633], [2.143, 6.786, 5.877], [0.658, 2.235, 2.554], [2.861, 7.143, 8.858], [8.061, 8.357, 7.369], [10.925, 4.731, 2.055], [8.746, 3.962, 9.228]], "Si": [[4.076, 1.743, 11.323], [0.051, 9.434, 7.565], [1.779, 10.292, 5.113], [5.018, 3.379, 3.358]], "Ta": [[8.56, 0.241, 4.924], [10.493, 4.933, 9.12], [10.205, 3.145, 2.712], [6.608, 0.021, 10.292], [2.393, 1.584, 2.99], [9.131, 7.138, 10.914], [7.149, 5.25, 1.949], [3.622, 4.428, 0.202], [6.192, 4.712, 6.45], [10.846, 10.262, 10.261], [3.45, 0.321, 8.539], [7.018, 3.561, 9.854], [6.733, 8.818, 8.592], [5.208, 10.474, 5.749], [6.043, 8.011, 3.215], [9.64, 3.295, 6.316], [2.218, 8.508, 10.117], [2.465, 7.712, 4.263], [9.152, 7.015, 6.555], [9.72, 8.644, 3.334], [5.639, 0.143, 2.347], [5.397, 7.66, 10.963], [0.591, 6.223, 1.362], [1.466, 3.201, 8.635], [2.733, 5.897, 7.448], [9.018, 0.419, 1.72]]}}, "structure_relaxed_by_dft": {"cubic_cell_side_angstrom": 11.25, "positions_angstrom": {"O": [[5.03, 3.118, 10.744], [3.068, 9.938, 8.929], [10.642, 5.737, 10.915], [7.469, 7.962, 10.568], [0.691, 8.719, 8.864], [9.823, 5.196, 6.964], [9.232, 6.492, 9.017], [2.472, 3.86, 7.364], [5.478, 9.438, 2.073], [4.92, 0.008, 4.009], [10.392, 10.494, 8.295], [2.162, 5.053, 1.24], [5.67, 9.586, 10.197], [4.506, 5.522, 6.892], [7.673, 10.436, 8.99], [8.551, 6.298, 1.268], [3.862, 0.333, 6.509], [6.761, 6.18, 3.576], [6.06, 7.02, 1.372], [10.655, 7.547, 2.11], [5.373, 9.454, 7.373], [6.079, 3.9, 8.176], [5.704, 7.248, 9.095], [3.726, 8.537, 0.051], [4.467, 6.045, 10.969], [5.68, 2.025, 2.582], [0.247, 3.459, 10.053], [9.698, 0.079, 11.153], [7.407, 0.054, 3.17], [3.183, 9.411, 5.104], [11.06, 3.207, 7.71], [0.977, 8.984, 4.145], [7.816, 3.487, 6.248], [9.409, 9.915, 4.91], [7.032, 4.756, 11.225], [7.287, 6.065, 6.331], [8.248, 3.955, 2.725], [4.15, 7.35, 3.587], [5.169, 0.751, 8.916], [1.748, 0.401, 4.338], [1.23, 10.176, 10.871], [0.85, 5.597, 8.344], [2.963, 1.655, 9.88], [9.427, 7.159, 4.714], [3.14, 2.556, 1.033], [7.159, 11.198, 0.798], [1.329, 7.376, 0.087], [7.392, 1.812, 10.167], [10.059, 8.637, 10.893], [5.113, 4.45, 2.076], [5.978, 8.842, 4.856], [6.839, 0.076, 5.879], [1.521, 6.58, 3.116], [1.053, 10.152, 6.505], [3.413, 2.882, 3.653], [1.644, 1.214, 8.012], [5.569, 3.847, 4.698], [3.378, 0.218, 2.102], [9.334, 2.171, 1.225], [10.601, 8.101, 6.833], [2.78, 4.26, 9.868], [9.405, 1.319, 6.176], [9.434, 1.281, 3.517], [7.944, 8.492, 2.888], [9.967, 10.225, 2.299], [4.907, 0.579, 0.24], [10.333, 3.499, 4.653], [2.212, 6.68, 5.97], [0.614, 2.167, 2.452], [2.911, 7.162, 8.877], [8.018, 8.297, 7.314], [10.821, 4.693, 2.08], [8.752, 3.888, 9.122]], "Si": [[4.029, 1.871, 11.101], [0.051, 9.37, 7.511], [1.713, 10.191, 5.023], [4.969, 3.304, 3.281]], "Ta": [[8.478, 0.243, 4.906], [10.523, 4.869, 9.051], [10.117, 3.096, 2.721], [6.511, 0.112, 10.124], [2.348, 1.538, 2.871], [9.094, 7.055, 10.847], [7.143, 5.229, 1.949], [3.654, 4.523, 0.271], [6.182, 4.611, 6.371], [10.766, 10.204, 10.168], [3.356, 0.353, 8.31], [7.027, 3.585, 9.777], [6.664, 8.791, 8.494], [5.165, 10.414, 5.641], [6.016, 7.924, 3.213], [9.673, 3.211, 6.352], [2.239, 8.511, 10.133], [2.455, 7.584, 4.331], [9.111, 6.928, 6.536], [9.699, 8.595, 3.367], [5.497, 0.095, 2.184], [5.43, 7.74, 10.965], [0.595, 6.171, 1.404], [1.605, 2.969, 8.808], [2.74, 5.784, 7.579], [8.863, 0.39, 1.706]]}}, "run_times": ["melt and quench on the learned potential PET-MAD-S 1.6, 5 runs (100 atoms): 4,510 to 5,148 s each on 4 vCPUs (AMD EPYC, Intel Xeon).", "r²SCAN+rVV10 relaxation in VASP, 6 runs (100 to 103 atoms): 278 to 1,186 s each on 16 vCPUs (AMD EPYC, Intel Xeon).", "r²SCAN response to a field in VASP, 4 runs (100 to 103 atoms): 1,064 to 2,287 s each on 16 vCPUs (AMD EPYC, Intel Xeon).", "r²SCAN response to a field in VASP (again, by damped steps, as the Born charges had missed their sum rule), 3 runs (100 atoms): 3,144 to 5,110 s each on 16 vCPUs (AMD EPYC).", "r²SCAN+rVV10 force constants in VASP, 4 runs (100 to 103 atoms): 480 to 1,070 s each on 16 vCPUs (AMD EPYC, Intel Xeon).", "r²SCAN+rVV10 elastic constants in VASP, 6 runs (100 to 103 atoms): 805 to 1,182 s each on 16 vCPUs (AMD EPYC, Intel Xeon).", "HSE06 levels in VASP, 4 runs (100 to 103 atoms): 197 to 302 s each on 16 vCPUs (AMD EPYC, Intel Xeon).", "r²SCAN optical spectrum in VASP, 4 runs (100 to 103 atoms): 574 to 918 s each on 16 vCPUs (AMD EPYC, Intel Xeon).", "melt and quench on the learned potential PET-MAD-S 1.6 (with VASP's single points, to correct its pressure) (103 atoms): 8,124 s on 4 vCPUs (AMD EPYC)."]}